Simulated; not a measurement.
{"formula": "Sr2YPt4Ga3", "space_group": "P-4m2", "property": "plasma frequency and Fermi velocity", "method": {"name": "r²SCAN", "program": "The DFT code and BoltzTraP2 26.3.1", "known_error": "In our tests on 28 metals, its plasma frequencies missed the measured ones by 13% in the median and were mostly too high, most of all in the magnets Fe and FeSn, at 1.7 and 2.6 times the measured."}, "notes": ["BoltzTraP2 interpolated the bands from 616 irreducible k-points. The sums over the Fermi surface are at 300 K, without spin–orbit coupling. The plasma frequency is Drude's, unscreened. All electrons are taken to have one mean free path λ, which isn't calculated. Correlations that make electrons heavier are left out."], "structure": {"cell": {"a": 4.371, "c": 11.115}, "sites": [["Sr", "2g", 0, 0.5, 0.2723], ["Y", "1a", 0, 0, 0], ["Pt", "1c", 0.5, 0.5, 0.5], ["Pt", "1d", 0, 0, 0.5], ["Pt", "2g", 0, 0.5, 0.8455], ["Ga", "1b", 0.5, 0.5, 0], ["Ga", "2g", 0, 0.5, 0.6168]], "relaxed_in": "r²SCAN", "starting_structure": "a calculated one from the Alexandria database"}, "values": {"plasma_frequency_eV": 3.76, "rms_fermi_velocity_1e5_m_per_s": 4.59, "resistivity_times_mean_free_path_1e-16_ohm_m2": 17.0, "lowest_plasma_frequency_eV": 2.43, "highest_plasma_frequency_eV": 4.27, "resistivity_times_mean_free_path_along_best_axis_1e-16_ohm_m2": 13.4, "resistivity_times_mean_free_path_along_worst_axis_1e-16_ohm_m2": 37.8}, "ground_state": {"method": "r²SCAN", "program": "dft", "energy_above_hull_meV_per_atom": 55, "magnetic_order": "none"}, "notes_on_the_results": {"notes": ["The plasma frequency is 4.27 eV in the ab plane and 2.43 along c, with a root mean square of 3.76. On their own k-mesh, these sums have 0.55 states per eV and atom at the Fermi level.", "The resistivity times λ is 13.4 × 10⁻¹⁶ Ω m² in the ab plane and 37.8 along c, with a harmonic mean of 17.0."]}, "run_times": {"this_property": ["r²SCAN single point with band energies (10 atoms, 200 k-points, bands at 50 k-points): 27 s on 4 vCPUs (AMD EPYC).", "r²SCAN single point with band energies, 6 runs (10 atoms, 200 k-points): from 15 s (bands at 105 k-points) to 33 s (bands at 320 k-points) on 16 vCPUs (AMD EPYC), summing to 2.9 min.", "BoltzTraP2, band interpolation and Boltzmann transport, 4 runs (10 atoms, 9 bands): from 6 s (50 irreducible k-points) to 8 s (616 irreducible k-points) on 4 vCPUs (AMD EPYC), summing to 26 s.", "Together these used 49 vCPU-minutes."]}}